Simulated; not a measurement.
{"formula": "SrAg(CO3)2", "space_group": "C2/c", "property": "refractive index and optical absorption", "method": {"name": "r²SCAN by independent particles, moved to HSE06's gap, without excitons, local fields, phonons or spin–orbit coupling", "program": "dft", "known_error": "We have no test on magnets, and in our tests on 54 other crystals with direct gaps over 1.2 eV, it missed the refractive index measured below the gap by 3% on average."}, "notes": ["The onsets share the error of HSE06's gap. We have no test on such magnets, and in our tests on 44 magnetic insulators of 3d metals HSE06 missed the measured gap by 0.7 eV on average.", "Coordinates of k are in the reciprocal axes of the conventional cell.", "The remaining notes are on the crystal's structure and ground state.", "r²SCAN can choose the wrong magnetic order, or give one to a crystal that really has none."], "caution": "Some of these results are doubtful; see the notes after them.", "values": {"refractive_index_at_long_wavelengths": 2.31, "electronic_permittivity": 5.59, "refractive_index_at_589_nm": 1.45, "refractive_index_at_589_nm_by_polarisation": {"perpendicular to the ab plane": 0.7, "along b": 1.67, "along a": 2.06}, "birefringence_at_long_wavelengths": 1.14, "birefringence_at_589_nm": 1.357, "abbe_number": null, "onset_of_direct_absorption_at_1_per_μm_eV": 1.49, "onset_above_band_gap_eV": 0.1, "onset_of_direct_absorption_at_10_per_μm_eV": 1.5, "direct_absorption_at_589_nm_per_μm": 32, "efficiency_of_an_ideal_solar_cell_0.5_μm_thick_by_direct_absorption_percent": 29.4}, "structure": {"cell": {"a": 7.885, "b": 10.71, "c": 6.929, "beta": 111.9}, "sites": [["Ag", "4e", 0, 0.1122, 0.25], ["Sr", "4e", 0, 0.5885, 0.25], ["C", "8f", 0.2487, 0.3484, 0.2832], ["O", "8f", 0.1243, 0.3987, 0.1281], ["O", "8f", 0.1477, 0.076, 0.5754], ["O", "8f", 0.2281, 0.2694, 0.7013]], "relaxed_in": "r²SCAN", "starting_structure": "a calculated one from the Alexandria database"}, "ground_state": {"method": "r²SCAN", "program": "dft", "energy_above_hull_meV_per_atom": 69, "magnetic_order": "antiferromagnetic"}, "notes_on_the_results": {"notes": ["Every transition is moved up by 1.00 eV, which makes the least direct gap 1.49 eV, as in HSE06. The band gap in HSE06 is 1.38 eV, and without phonons nothing is absorbed between the two.", "The transition across r²SCAN's least direct gap, at the zone-boundary point k = (0, 1, 0.5), is weak: its Kane energy 2|p|²/m is 0.17 eV, as a mean over polarisations. No transition at that point up to 3.0 eV higher has a mean Kane energy of 1 eV. But absorption is strong just above that gap, so the transition across the least direct gap doesn't describe the edge.", "Up to 8 eV, the mean ε₂, smoothed, has peaks of 12 at 1.6 eV, 1.1 at 3.2 eV and 0.58 at 4.2 eV.", "Light of 589 nm lies above the direct gap, so the index there is the real part of a complex one, which we haven't tested and which can change fast with the wavelength. The mean index doesn't rise from 656 nm to 486, where it is 2.24 and 1.11, so it has no Abbe number.", "The mean indices, the absorption, its onsets and the efficiency are from n and k averaged over the three principal polarisations, whose permittivities are the eigenvalues of the complex tensor. The electronic permittivity is the mean of those eigenvalues in the static limit, and so needn't be the mean index squared. At 589 nm the three polarisations have indices of 0.73, 1.67 and 1.95, and coefficients 4πk/λ of 70, 13 and 13 per μm. The principal polarisations aren't all linear here, so their indices differ from those of linear ones, which give the birefringence. Where the polarisations differ much, a real film or powder can be far from their mean, depending on its grains' size and orientation. For the first polarisation, ε₁ is negative, and a flat face would reflect 79% of the light, so the coefficient says how fast light dies away inside the crystal, and not how much of a beam is absorbed. Strong transitions at lower photon energies push at least one polarisation's ε₁ near or below zero there. Local fields and those transitions' lifetimes would move and weaken that resonance, so the values at this wavelength are only rough.", "Sunlight (AM1.5G) offers 33.6 mA/cm² above the band gap of 1.38 eV, of which a film 500 nm thick on a mirror, with no reflection at its front, absorbs 29.5 by direct transitions. With only the radiative loss of a perfect absorber with that gap, a film's efficiency would be 29.4%. That is as uncertain as the absorption near the edge.", "The shift exceeds the gap that it corrects, so the strength of the absorption near the edge is uncertain. Where that absorption is strong, the index is uncertain too, even at long wavelengths. In a magnet one shift for all transitions is crude, and those within an ion's own shell, which colour many such crystals, are missing. Local fields, which are strong in a molecule or a molecular ion, would lower the index most along its bonds, and can halve the birefringence, though they hardly changed a carbonate's.", "The remaining notes are on the crystal's structure and ground state.", "Started from a learned potential's guess instead, DFT relaxes the crystal into another form, with space group C2/c and 13.14 Å³ per atom, which is 36 meV per atom lower, and which the energy above the hull doesn't count.", "In r²SCAN, a gap as narrow as this crystal's is often half the real one, or less."]}, "run_times": {"this_property": ["HSE06 single point with band energies (20 atoms, 30 k-points, bands at 5 k-points, spin-polarised): 1.7 min on 16 vCPUs (AMD EPYC).", "r²SCAN single point with independent-particle optics, 2 runs (20 atoms, 144 k-points, spin-polarised): 54 s (1 k-point for the optics, 34 empty bands) and 8.5 min (69 empty bands) on 16 vCPUs (AMD EPYC).", "Together these used 3.0 vCPU-hours."]}}